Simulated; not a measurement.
{"formula": "Mn2RuTe6", "space_group": "P-31m", "property": "magnetic moments under pressure", "method": {"name": "r²SCAN+rVV10, from cells of slightly less and more volume with the shape and atoms relaxed, at 0 K", "program": "dft", "known_error": "In our tests of r²SCAN on three strongly magnetic metals, the net moment's fall with pressure was within 12% of the measured one in two of them, but three times too small in YFe₂, and in 29 crystals whose d ln m/d ln V was 1 or more, another meta-GGA found no magnetic order in half, and typically differed by a factor of two in the rest."}, "notes": ["Its molecules, chains or layers are only weakly bound to one another, so the modulus, and any slope per GPa, is rough.", "The values leave out spin–orbit coupling.", "The remaining notes are on the crystal's structure and ground state.", "r²SCAN+rVV10 can give a metal moments that are too large, or that the real one lacks, and can choose the wrong order."], "caution": "The crystal's structure or ground state is in some doubt; see the notes after the results.", "structure": {"cell": {"a": 6.773, "c": 5.783}, "sites": [["Mn", "2c", "1/3", "2/3", 0], ["Ru", "1a", 0, 0, 0], ["Te", "6k", 0.3274, 0, 0.2529]], "relaxed_in": "r²SCAN+rVV10", "starting_structure": "a calculated one from the Alexandria database"}, "values": {"log_moment_slope_with_log_volume": 0.72, "hydrostatic_bulk_modulus_GPa": 38.5}, "ground_state": {"method": "r²SCAN+rVV10", "program": "dft", "energy_above_hull_meV_per_atom": 102, "magnetic_order": "antiferromagnetic", "kind_of_order_is_decided_in_this_method": false}, "notes_on_the_results": {"notes": ["With 2% less and more volume (steps of 0.02 in ln V), and the shape and atoms relaxed, in the same magnetic order, the pressure changes by +0.83 and −0.71 GPa, which is a bulk modulus of 38.5 GPa. Each 1% of volume changes a by 0.17% and c by 0.67%.", "The integral of the spin density's size, which is 1.06 μB per atom, changes by −1.45% when squeezed and by +1.42% when stretched, so d ln m/d ln V is 0.72.", "The remaining notes are on the crystal's structure and ground state.", "The magnetic order is undecided, since the lowest states are too close to rank with confidence.", "Against the structure on which the magnetic orders were first compared, the lowest one's relaxation strains the crystal by up to 2.3%."]}, "run_times": {"this_property": ["r²SCAN+rVV10 relaxation in a fixed cell, 7 runs (18 atoms, 320 k-points, spin-polarised): from 43 s (4 steps) to 72 s (3 steps) on 16 vCPUs, summing to 6.4 min."]}}